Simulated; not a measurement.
{"formula": "Ba2OsO5(OH)", "space_group": "Cm", "property": "Mössbauer parameters", "of": {"nucleus": "189Os"}, "method": {"name": "r²SCAN", "program": "dft", "known_error": "These runs use the DFT code's usual PAW data, as the ground state did."}, "notes": ["The parameters are for atoms at rest. Velocities are for the γ ray of 36.2 keV. The coupling is eQVzz, for the ground level's tabulated quadrupole moment Q of +860 mb (Stone, IAEA, INDC(NDS)-0833, 2021).", "The hyperfine field rests on the calculated magnetic order, leaves out its orbital and dipolar parts, which can be as large, and isn't given as a value. It has hardly been tested at this nucleus, and may be several times off.", "The isomer shift is against a source of ¹⁸⁹Ir, from the density at the nucleus by a straight line that is fitted to the measured shifts of 5 sites. So few sites, none of them in an alloy, make the known error itself unsure, and three of them are complex ions, which we calculated in salts of our own choice. We haven't compared this nucleus's calculated couplings with measured ones.", "Spin–orbit coupling is left out, which can move the gradients at and beside Os. In our tests it moved some heavy elements' by next to nothing, and Bi's in Bi₂Se₃ by over half.", "The gradients are those of the magnetic state, whose order, uneven filling of the orbitals or slight distortion can give a site a gradient or an asymmetry that the structure's symmetry forbids.", "The gradient at Os depends on how its open d shell is filled, which spin–orbit coupling, left out here, can change. In our tests on four salts of Fe with nearly degenerate d orbitals, the splittings were mostly 1.6 to 3 times too large.", "Where the asymmetry is near 1, the signs and Vzz's axis say little.", "The remaining notes are on the crystal's structure and ground state.", "The magnetic orders were compared without spin–orbit coupling, which is strong on Os, and can change which is lowest.", "r²SCAN can choose the wrong magnetic order, or give one to a crystal that really has none."], "caution": "The crystal's structure or ground state is in some doubt; see the notes after the results.", "values": {"sites": {"Os": {"isomer_shift_mm_per_s": -2.05, "quadrupole_coupling_mm_per_s": 15.95, "Vzz_1e21_V_per_m2": 22.4, "asymmetry": 0.82, "Vzz_axis": "along a (towards a neighbouring O)", "contact_hyperfine_field_T": null}}}, "structure": {"cell": {"a": 8.005, "b": 9.055, "c": 5.479, "beta": 133.03}, "sites": [["Ba", "4b", 0, 0.2367, 0], ["Os", "2a", 0.5013, 0, 0.5041], ["O", "2a", 0.1829, 0, 0.3986], ["O", "2a", 0.2842, 0, 0.0513], ["O", "2a", 0.6197, 0, 0.9236], ["O", "2a", 0.7565, 0, 0.5733], ["O", "4b", 0.4972, 0.2108, 0.5021], ["H", "2a", 0.1889, 0, 0.5813]], "relaxed_in": "r²SCAN", "starting_structure": "a calculated one from the Alexandria database"}, "ground_state": {"method": "r²SCAN", "program": "dft", "energy_above_hull_meV_per_atom": 0, "magnetic_order": "antiferromagnetic"}, "notes_on_the_results": {"notes": ["At Os the calculation gives a contact hyperfine field of size 32.2 T.", "By Löwdin's projections in the DFT code, Os's d orbitals hold 5.51 electrons, and dxy + dx²−y² − (dxz + dyz)/2 − dz² is −0.18, with z along the axis of Vzz. These counts move charge from anions to cations, so they compare only between sites with like neighbours, and to about 0.03 electron. A positive imbalance makes Vzz more positive, but uneven p orbitals, which aren't counted, often outweigh it.", "The remaining notes are on the crystal's structure and ground state.", "Without a U, the gap in r²SCAN of a compound with moments on an open d shell can be several times too narrow."]}, "run_times": {"this_property": ["r²SCAN single point with electric field gradients (20 atoms, 128 k-points, spin-polarised): 3.4 min on 4 vCPUs (Intel Xeon).", "r²SCAN single point (20 atoms, 128 k-points, spin-polarised): 80 s on 16 vCPUs (Intel Xeon).", "Together these used 35 vCPU-minutes."]}}